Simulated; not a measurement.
{"formula": "Ba3CaNb2O9", "space_group": "P-3m1", "property": "refractive index and optical absorption", "method": {"name": "r²SCAN by independent particles, moved to HSE06's gap, without excitons, local fields, phonons or spin–orbit coupling", "program": "dft", "known_error": "In our tests on 54 crystals with direct gaps over 1.2 eV, it missed the refractive index measured below the gap by 3% on average, while Abbe numbers were about a quarter too high, and absorption near the edge was often only half the measured."}, "notes": ["The onsets share the error of HSE06's gap. In our tests on 35 oxides of early transition metals to which it gave over 4 eV, HSE06's gap was always wider than the measured one, mostly an edge of absorption, by 1.0 eV on average.", "The remaining notes are on the crystal's structure and ground state.", "In a wide-gap oxide of Ti, V, Nb, Ta, Mo or W, the gap in r²SCAN is typically 0 to 15% below the measured edge of absorption, by our tests."], "structure": {"cell": {"a": 5.913, "c": 7.303}, "sites": [["Ba", "1a", 0, 0, 0], ["Ba", "2d", "1/3", "2/3", 0.3271], ["Ca", "1b", 0, 0, 0.5], ["Nb", "2d", "1/3", "2/3", 0.8295], ["O", "3e", 0.5, 0, 0], ["O", "6i", 0.177, 0.823, 0.6867]], "relaxed_in": "r²SCAN", "starting_structure": "a calculated one from the Materials Project"}, "values": {"refractive_index_at_long_wavelengths": 2.07, "electronic_permittivity": 4.28, "refractive_index_at_589_nm": 2.12, "refractive_index_at_589_nm_by_polarisation": {"across c": 2.13, "along c": 2.1}, "birefringence_at_long_wavelengths": 0.027, "birefringence_at_589_nm": 0.03, "abbe_number": 29, "onset_of_direct_absorption_at_1_per_μm_eV": 4.61, "onset_above_band_gap_eV": 0.31, "onset_of_direct_absorption_at_10_per_μm_eV": 4.91, "direct_absorption_at_589_nm_per_μm": 0, "efficiency_of_an_ideal_solar_cell_0.5_μm_thick_by_direct_absorption_percent": 0.0}, "ground_state": {"method": "r²SCAN", "program": "dft", "energy_above_hull_meV_per_atom": 0, "magnetic_order": "none"}, "notes_on_the_results": {"notes": ["Every transition is moved up by 0.99 eV, which makes the least direct gap 4.43 eV, as in HSE06. The band gap in HSE06 is 4.30 eV, and without phonons nothing is absorbed between the two.", "The transition across r²SCAN's least direct gap, at Γ, is forbidden or nearly so: its Kane energy 2|p|²/m is under 0.01 eV. The first transition at that point whose mean Kane energy is 1 eV or more lies 0.29 eV higher.", "The polarisations' onsets lie close together: their spread, from where one reaches 1 per μm to where all do, is 0.04 eV.", "Up to 11 eV, the mean ε₂, smoothed, has peaks of 6.9 at 6.6 eV and 7.1 at 9.2 eV."]}, "run_times": {"this_property": ["HSE06 single point with band energies (15 atoms, 36 k-points, bands at 2 k-points): 19 s on 16 vCPUs (AMD EPYC).", "r²SCAN single point with independent-particle optics, 2 runs (15 atoms, 100 k-points): 11 s (1 k-point for the optics, 55 empty bands) and 8.9 min (77 empty bands) on 4 vCPUs (AMD EPYC).", "Together these used 42 vCPU-minutes."]}}